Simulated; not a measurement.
{"formula": "NbRhAuZn", "space_group": "P4mm", "property": "Bader charges", "method": {"name": "r²SCAN, with Bader's analysis of the density", "program": "our DFT code", "known_error": "In our tests on over 100 crystals, our DFT code's and VASP's mean charges of an element differed by 0.01 e in the median, and by about 0.3 e at most, in perchlorates, where our DFT code's match a calculation with all the electrons."}, "notes": ["A Bader charge is not an oxidation state: in a salt it's usually smaller, and in an alloy it also counts how the atoms share the space.", "Our own script averages the atoms' charges, and gives any maximum of the density on a bond between two like atoms of a non-metal or metalloid to those atoms.", "Electrons between the atoms, as in an electride, count as an atom's unless the density has a maximum there.", "The values leave out spin–orbit coupling."], "structure": {"cell": {"a": 2.912, "c": 7.298}, "sites": [["Nb", "1a", 0, 0, 0], ["Rh", "1b", 0.5, 0.5, 0.2457], ["Au", "1b", 0.5, 0.5, 0.7119], ["Zn", "1a", 0, 0, 0.4619]], "relaxed_in": "r²SCAN", "starting_structure": "a calculated one from the Alexandria database"}, "values": {"mean_charges_e": {"Nb": 1.13, "Rh": -0.82, "Au": -0.76, "Zn": 0.45}, "mean_basin_volumes_Å3": {"Nb": 13.8, "Rh": 17.0, "Au": 19.9, "Zn": 11.2}}, "ground_state": {"method": "r²SCAN", "program": "our DFT code", "energy_above_hull_meV_per_atom": 25, "magnetic_order": "none"}, "run_times": {"this_property": ["Our DFT code, r²SCAN single point with Bader charges (4 atoms, 3,468 k-points): 30 s on 4 vCPUs (AMD EPYC)."]}}